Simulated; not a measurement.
{"what": "The least recoil energy that knocks S off a surface, as in sputtering and in the ion step of plasma atomic layer etching", "surface": "a rearranged form of bare monoclinic HfO₂(001), then modified (O replaced by S: 1 in the cell, or 0.9 per nm²)", "kick": "It's given to the S atom, along the outward normal.", "series": "Other records change the material, its ending, the modifier, its coverage, the kicked atoms or the angle.", "method": "Born–Oppenheimer molecular dynamics in plane-wave PAW DFT, with r²SCAN in VASP, a cutoff of 400 eV and no dipole correction. It has Γ alone, Gaussian smearing of 0.08 eV, whose free energy it follows, and the PAW files Hf_pv, O and S.", "search": "The kicked atoms are given one common velocity, and the rest start still, at 0 K. Velocity Verlet moves them on VASP's forces, with no thermostat and a time step that keeps each move under about 0.1 Å. As bonds stretch, the electrons are solved again from spin-polarised starts, and a lower state is taken. A trial near the threshold then goes back to about where that state became the lower. The energy that it still gains is added to the outward motion of the kicked atoms and their ligands. A trial ends once the leading atom has turned back, or has come clear, with whatever it carries, by 2.5 Å more than the covalent radii's sum and at least 4 Å, or by 0.8 Å less once it's over the whole slab and pulled by under 0.2 eV/Å. One that does neither in 1.6 ps or 700 steps, or that nears the slab's next image, counts as not leaving. One that is clear counts as leaving if it has energy to spare. That is its kinetic energy along the normal, less the binding that remains and the numerical drift of the total energy, of which a hot molecule, or one with atoms that weren't kicked, is charged only its rise's share. The binding comes from the slab and the fragment calculated apart, each neutral and as it stands. Kicks are tried until one that takes it off and one that doesn't lie within 6%. That assumes that a stronger kick never does less, which can fail where the atom runs into others or can take them with it. Where that seemed likely, a weaker kick was tried too.", "limits": "This is one site and one direction, and counts only the first flight. What leaves is taken to be neutral, and the electrons stay in their lowest state that was found. Their total spin is free to change, which a real flight may be too quick for, and would then cost more. There are no vibrations, which would spread the threshold, and no spin–orbit coupling, which would lower it for a heavy open-shell atom. It isn't the ion energy at which sputtering begins, since an ion passes on only part of its energy, and that has to be turned outwards.", "check_against_measurements": "Three thresholds in r²SCAN were checked against electron-beam damage. A threshold's largest part is the energy to free an atom, which was checked by 24 elements' cohesive energies, without zero-point or spin–orbit terms. In r²SCAN those are a mean of 0.36 eV (6%) off, and the differences between elements 0.51 eV (25%), of which 94% have the right sign. The three thresholds meet the marks that were set beforehand, and those differences miss theirs, of 20%. Neither check has a surface of this sort, so it's unchecked.", "slab": "Hf₃₂O₆₃S, over 106 Å². The slab was cut from the bulk crystal, with 4 trilayers, of which the lowest is held. Its back is bare and relaxed. All that, and any count in its name, describes the surface as it was first made. A further search with nothing added, on learned potentials and then in DFT, found a rearranged form, which is the start here. Its energy against the first, in eV a cell, is -0.35 in r²SCAN+rVV10, -0.07 in RPBE and -0.15 in rev-vdW-DF2. Back bonds broken: 2 Hf–O. New ones: 2 Hf–O. A real surface needn't have this form. The modified layer is the lowest, in r²SCAN+rVV10 in our DFT code, of those that learned potentials proposed after 5,503 trial structures. A plasma leaves a layer that is less ordered, and often thicker. Its lattice is r²SCAN+rVV10's, from our DFT code. Its free atoms were relaxed in r²SCAN in VASP, to a largest force of 0.03 eV/Å.", "threshold_in_r²SCAN": {"eV": 8.3, "between_eV": [8.119, 8.566], "found": "where the spare energy vanishes, by interpolation", "the_S_leaves_just_above_it_as": "S", "ratio_to_the_frozen_removal_energy": 1.07}, "the_kicked_atoms": {"about": "In r²SCAN, before the kick. Bonds are judged by distance, up to 1.25 times the covalent radii's sum, but none is counted between a compound's cations, and only one for an H on a non-metal. Bader's charges scatter by about 0.1 e between like atoms.", "kicked_mass_Da": 32.1, "depth_of_the_S_under_the_highest_atom_Å": 0.0, "bonds_to_the_rest_Å": {"S–Hf": [2.46, 2.83, 2.84]}, "Bader_charges_e": {"the_kicked_S": -1.22, "mean_of_the_atoms_that_hold_it": {"Hf": 2.52}}, "the_slab's_gap_on_these_k_points_eV": 3.65}, "frozen_removal_energy": {"about": "The energy to take the kicked atoms far away with every atom frozen, theirs and the slab's, as single points on the r²SCAN structure. The slab and the free atoms are each neutral, and each the lowest that a few starting spins led to. The other methods start from r²SCAN's electronic states, and only rVV10 has long-range dispersion. Nothing relaxes, so it's more than a desorption energy.", "eV": {"r²SCAN": 7.78, "r²SCAN+rVV10": 7.92, "PBEsol": 7.88, "RPBE": 7.08, "HSE06": 7.61}, "the_methods": "agree that it costs energy", "spread_eV": 0.85, "spread_%_of_r²SCAN's": 10.9, "moments_in_r²SCAN_μB": {"free S": 2, "the slab that is left": 0.0}}, "trials_in_r²SCAN": [{"kick_eV": 8.119, "outcome": "S comes clear, but would fall back", "after_fs": 172, "steps_calculated": 72, "highest_rise_Å": 3.97, "kinetic_energy_along_the_normal_eV": 0.06, "binding_that_remains_eV": 0.21, "spare_eV": -0.2, "gained_by_changes_of_spin_state_eV": 0.02, "drift_of_the_total_energy_%_of_the_kick": 0.7}, {"kick_eV": 8.566, "outcome": "S leaves", "after_fs": 115, "steps_calculated": 53, "highest_rise_Å": 3.94, "kinetic_energy_along_the_normal_eV": 0.54, "binding_that_remains_eV": 0.2, "spare_eV": 0.31, "gained_by_changes_of_spin_state_eV": 0.04, "drift_of_the_total_energy_%_of_the_kick": 0.4}, {"kick_eV": 11.19, "outcome": "S leaves", "after_fs": 66, "steps_calculated": 45, "highest_rise_Å": 3.83, "kinetic_energy_along_the_normal_eV": 3.3, "binding_that_remains_eV": 0.21, "spare_eV": 3.07, "gained_by_changes_of_spin_state_eV": 0.05, "drift_of_the_total_energy_%_of_the_kick": 0.2}], "the_slowest_flight_that_left": {"about": "In r²SCAN, after the kick of 8.566 eV. The rise, the kinetic energy and the pull are along the normal, for the centre of mass of the kicked atoms with any ligands that hung on them, less any that have broken away. Their moment is that within the PAW spheres, which hold only part of it.", "columns": ["fs", "rise_Å", "kinetic_energy_eV", "the_cell's_potential_energy_eV", "pull_back_eV_per_Å", "moment_μB"], "rows": [[7.62, 0.54, 7.78, 0.78, 2.71, 0.0], [15.91, 1.07, 5.96, 2.55, 3.88, 0.0], [23.9, 1.51, 4.23, 4.19, 3.83, 0.0], [35.81, 2.04, 2.4, 5.95, 2.88, 0.34], [51.76, 2.55, 1.37, 6.91, 1.05, 0.8], [69.76, 3.02, 0.94, 7.35, 0.74, 0.88], [93.75, 3.54, 0.66, 7.56, 0.38, 0.96]], "hardest_pull_eV_per_Å": 3.94, "at_a_rise_of_Å": 1.25, "as_S_comes_clear": {"angle_from_the_normal_deg": 16, "kinetic_energy_of_its_sideways_motion_eV": 0.05, "kinetic_energy_of_the_slab_eV": 0.37, "largest_move_of_an_atom_of_the_slab_Å": 0.28}}, "least_energy_of_a_particle_that_could_give_the_kick": {"about": "By the kinematics of one elastic head-on collision, from the r²SCAN threshold. They hold only for one direct hit from behind the atom, as by an electron that has crossed a thin foil, and aren't thresholds for a plasma's ions.", "an_ion_eV": {"He": 21.0, "Ne": 8.75, "Ar": 8.4, "Kr": 10.4, "Xe": 13.2}, "an_electron_keV": 110.0}, "tests_of_the_method": {"The frozen removal energy in r²SCAN on a shifted 2×2 mesh": {"eV": 7.87, "difference_eV": 0.09, "difference_%": 1.2}}, "structure": {"about": "In Å, with atoms counted from 0.", "cell": [[10.179, 0.0, 0.0], [0.0, 10.368, 0.0], [0.0, 0.0, 24.0]], "symbols": ["O", "O", "O", "O", "O", "O", "O", "O", "Hf", "Hf", "Hf", "Hf", "Hf", "Hf", "Hf", "Hf", "O", "O", "O", "O", "O", "O", "O", "O", "O", "O", "O", "O", "O", "O", "O", "O", "Hf", "Hf", "Hf", "Hf", "Hf", "Hf", "Hf", "Hf", "O", "O", "O", "O", "O", "O", "O", "O", "O", "O", "O", "O", "O", "O", "O", "O", "Hf", "Hf", "Hf", "Hf", "Hf", "Hf", "Hf", "Hf", "O", "O", "O", "O", "O", "O", "O", "O", "O", "O", "O", "O", "O", "O", "O", "O", "Hf", "Hf", "Hf", "Hf", "Hf", "Hf", "Hf", "Hf", "O", "O", "O", "O", "O", "O", "O", "S"], "positions": [[4.043, 3.686, 2.0], [4.043, 8.87, 2.0], [9.132, 3.686, 2.0], [9.132, 8.87, 2.0], [1.29, 1.035, 2.263], [1.29, 6.219, 2.263], [6.38, 1.035, 2.263], [6.38, 6.219, 2.263], [2.806, 4.949, 2.895], [2.806, 10.134, 2.895], [7.896, 4.949, 2.895], [7.896, 10.134, 2.895], [0.106, 2.399, 3.099], [0.106, 7.583, 3.099], [5.196, 2.399, 3.099], [5.196, 7.583, 3.099], [1.55, 3.67, 3.667], [1.55, 8.854, 3.667], [6.64, 3.67, 3.667], [6.64, 8.854, 3.667], [3.633, 1.3, 3.998], [3.633, 6.484, 3.998], [8.723, 1.3, 3.998], [8.723, 6.484, 3.998], [3.909, 3.97, 4.599], [3.919, 9.166, 4.559], [9.004, 3.983, 4.597], [9.007, 9.158, 4.604], [0.864, 1.603, 5.005], [0.866, 6.789, 4.988], [5.956, 1.608, 4.994], [5.956, 6.785, 4.97], [2.451, 2.827, 5.48], [2.481, 7.984, 5.446], [7.556, 2.81, 5.462], [7.562, 7.969, 5.455], [4.722, 0.242, 5.797], [4.759, 5.413, 5.816], [9.848, 0.224, 5.839], [9.832, 5.432, 5.823], [1.216, 4.182, 6.304], [1.23, 9.338, 6.303], [6.319, 4.15, 6.294], [6.33, 9.382, 6.242], [3.162, 1.302, 6.737], [3.205, 6.48, 6.692], [8.272, 1.295, 6.74], [8.255, 6.445, 6.668], [3.545, 3.828, 7.207], [3.63, 9.028, 7.088], [8.661, 3.807, 7.197], [8.7, 9.023, 7.213], [0.431, 0.978, 7.702], [0.463, 6.213, 7.681], [5.489, 0.975, 7.681], [5.593, 6.192, 7.6], [2.035, 4.94, 8.106], [2.112, 10.126, 8.072], [7.163, 4.971, 8.076], [7.108, 10.119, 8.019], [4.266, 2.356, 8.532], [4.417, 7.617, 8.413], [9.36, 2.342, 8.491], [9.551, 7.677, 8.552], [0.694, 3.611, 8.939], [0.959, 8.825, 9.026], [5.758, 3.734, 8.944], [6.116, 8.662, 8.871], [2.693, 1.222, 9.411], [2.922, 6.448, 9.276], [7.727, 1.253, 9.358], [8.053, 6.454, 9.291], [3.026, 3.905, 9.86], [3.448, 9.069, 9.669], [8.151, 3.936, 9.845], [8.454, 9.051, 9.993], [5.02, 1.688, 10.353], [5.29, 6.736, 10.248], [-0.108, 1.502, 10.433], [0.224, 6.855, 10.398], [1.447, 2.798, 10.812], [2.001, 7.874, 10.732], [6.451, 3.0, 10.813], [6.942, 7.763, 10.722], [3.6, 0.303, 11.164], [4.023, 5.373, 10.93], [8.445, 0.507, 11.053], [9.19, 5.384, 10.942], [0.384, 4.172, 11.706], [5.405, 4.278, 11.801], [2.665, 1.816, 11.982], [2.847, 6.514, 11.919], [7.66, 1.981, 11.992], [7.92, 6.489, 11.907], [2.184, 9.444, 11.854], [6.098, 9.654, 12.043]], "held_atoms": [0, 1, 2, 3, 4, 5, 6, 7, 8, 9, 10, 11, 12, 13, 14, 15, 16, 17, 18, 19, 20, 21, 22, 23], "kicked_atoms": [95], "direction_of_the_kick": [0, 0, 1], "moves_of_over_0.2_Å_by_the_end_of_the_trial_at_8.566_eV": {"O 77": [-0.04, 0.14, 0.19], "O 92": [-0.18, -0.21, 0.03], "S 95": [0.31, -0.48, 3.94]}}, "run_times": ["r²SCAN relaxation in VASP (96 atoms): 836 s on 16 vCPUs (AMD EPYC).", "single point in VASP (r²SCAN), 7 runs (95 to 96 atoms): 172 to 2,099 s each on 16 vCPUs (AMD EPYC, Intel Xeon).", "single points of a free atom or molecule in VASP, in several spin states (r²SCAN) (1 atoms): 117 s on 16 vCPUs (AMD EPYC).", "a leg of a r²SCAN trajectory in VASP, 7 runs (96 atoms): 1,960 to 5,103 s each on 16 vCPUs (AMD EPYC, Intel Xeon).", "single points in VASP (r²SCAN, r²SCAN+rVV10, PBEsol, RPBE), 2 runs (95 to 96 atoms): 257 to 552 s each on 16 vCPUs (AMD EPYC).", "single points of a free atom or molecule in VASP, in several spin states (r²SCAN, r²SCAN+rVV10, PBEsol, RPBE) (1 atoms): 101 s on 16 vCPUs (AMD EPYC).", "r²SCAN single point in VASP, with Bader's charges by critic2 (96 atoms): 205 s on 16 vCPUs (Intel Xeon).", "single points in VASP (r²SCAN, HSE06), 2 runs (95 to 96 atoms): 1,245 to 2,264 s each on 16 vCPUs (Intel Xeon).", "single points of a free atom or molecule in VASP, in several spin states (r²SCAN, HSE06) (1 atoms): 87 s on 16 vCPUs (AMD EPYC)."]}